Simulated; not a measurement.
{"formula": "In4(P2S6)3", "space_group": "P2_1/c", "property": "the gap in a hybrid whose share of exact exchange follows the crystal's screening", "method": {"name": "a dielectric-dependent hybrid, starting from the crystal as relaxed in r²SCAN+rVV10", "program": "dft", "run_in": "DD-r²SCANH with spin–orbit coupling", "in_general": "DD-r²SCANH is r²SCAN with a share 1/ε∞ of exact exchange at every range. Elements beyond Ni bring spin–orbit coupling, except beside some lanthanides. Zero-point motion, narrowing wide gaps by up to 1 eV, is omitted. Allowing for both, over 39 solids (Riemelmoser et al., 2026, Nat. Commun. 17, 8323) its mean error was 0.1 eV for gaps under 4.5 eV and 0.4 above. HSE06 rivals it only below 2 eV. The DFT code gives the permittivity and the levels, and our own scripts find the band edges among them.", "caveats": ["This hybrid has no fitted number, but its authors chose r²SCAN as its base by agreement with measured band gaps, and this crystal may have been among those compared."]}, "structure": {"cell": {"a": 6.854, "b": 10.537, "c": 18.248, "beta": 107.34}, "sites": [["In", "4e", 0.0004, 0.1497, 0.3242], ["In", "4e", 0.002, 0.179, 0.0107], ["P", "4e", 0.1691, 0.0085, 0.8533], ["P", "4e", 0.1711, 0.5129, 0.6861], ["P", "4e", 0.1704, 0.0035, 0.516], ["S", "4e", 0.2463, 0.5057, 0.584], ["S", "4e", 0.2469, 0.5107, 0.9184], ["S", "4e", 0.2465, 0.1739, 0.9158], ["S", "4e", 0.2538, 0.0183, 0.7571], ["S", "4e", 0.2517, 0.6579, 0.0818], ["S", "4e", 0.2587, 0.6523, 0.4136], ["S", "4e", 0.2581, 0.6734, 0.7459], ["S", "4e", 0.2601, 0.1487, 0.2448], ["S", "4e", 0.2606, 0.1554, 0.5851]], "relaxed_in": "r²SCAN+rVV10", "starting_structure": "a measured one from the Crystallography Open Database"}, "values": {"band_gap_by_DD-r²SCANH_in_eV": 3.0, "excess_of_the_least_direct_gap_over_the_band_gap_by_DD-r²SCANH_in_eV": 0.08, "electronic_permittivity_by_r²SCAN": 5.83}, "notes_on_the_results": {"notes": ["The DFT code calculated the crystal as relaxed in r²SCAN+rVV10, with no atom moved, in the dielectric-dependent hybrid DD-r²SCANH, which here is r²SCAN with 17.2% exact exchange at every range.", "That share is the inverse of the electronic permittivity, which by perturbation theory in r²SCAN is 5.83, the mean of the principal values 4.39, 6.53 and 6.56.", "Band gap in DD-r²SCANH, with spin–orbit coupling: 3.00 eV, indirect, from the zone-boundary point k = (0.5, 0, 0) to Γ. The least direct gap is 3.09 eV, at Γ. Without the coupling the band gap is the same. Here k is in the reciprocal axes of the conventional cell."]}, "run_times": {"this_calculation": ["r²SCAN DFPT permittivity and Born charges with their ground state (56 atoms, 16 k-points, further k-points of its own for the field's response): 4.5 min on 16 vCPUs (AMD EPYC).", "r²SCAN-based global hybrid single point with band energies (56 atoms, 4 k-points, bands at 7 k-points): 11 min on 32 vCPUs (Intel Xeon).", "r²SCAN+SOC single point with band energies (56 atoms, 6 k-points, with a search for the band edges over many further k-points): 67 s on 16 vCPUs (AMD EPYC).", "r²SCAN-based global hybrid+SOC single point with band energies (56 atoms, 4 k-points, bands at 2 k-points): 43 min on 32 vCPUs (AMD EPYC).", "Together these used 30 vCPU-hours."]}}